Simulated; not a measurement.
{"material": "β-Al₁.₂₅In₀.₅Ga₀.₂₅O₃/β-Ga₂O₃ on β-Al₁.₂₅In₀.₅Ga₀.₂₅O₃(001)", "family": "junctions of β-Ga₂O₃'s alloys", "design": {"substrate": "beta-Al1.25In0.5Ga0.25O3", "face": "001", "first": "beta-Al1.25In0.5Ga0.25O3", "second": "beta-Ga2O3"}, "junction": "β-Al₁.₂₅In₀.₅Ga₀.₂₅O₃/β-Ga₂O₃ on β-Al₁.₂₅In₀.₅Ga₀.₂₅O₃(001)", "structure": "β-gallia", "substrate": "β-Al₁.₂₅In₀.₅Ga₀.₂₅O₃", "face": "(001)", "method": {"program": "dft", "version": "0.2.0 for most permittivities and relaxations of superlattices", "settings": "PAW at 520 eV. Each layer is relaxed in r²SCAN as a strained bulk crystal. Its band edges are those of a dielectric-dependent hybrid, which is PBE0 with its share of exact exchange set once to the inverse of the layer's electronic permittivity in r²SCAN. r²SCAN adds the shifts from a finer k-mesh and from spin–orbit coupling. The potentials at the atoms of an r²SCAN superlattice line up the two layers, whose middles are held while the interfaces relax, and the barriers are the mean of its two interfaces'."}, "check_against_measurements": {"summary": "The barrier for electrons was compared with 10 measured junctions of β-(Al,Ga)₂O₃ on β-Ga₂O₃ (Bhuiyan et al., 2020, 2021 and 2023; Wakabayashi et al., 2018), each a valence offset from photoemission plus measured gaps, with up to 52% Al, which was rounded to eighths. Its mean error was 0.07 eV in a value and 0.12 eV in a change between two junctions, but nine of the ten come from one laboratory and are uncertain by 0.15 to 0.2 eV, and four are on (100), which isn't offered here since its calculated value depends by up to 0.2 eV on where the alloy's cell is cut. The barrier for holes, on which the type of alignment rests, failed its check, and the face's effect, alloys with In or more Al, other substrates and the gaps are unchecked.", "properties": {"barrier for electrons": {"bar": "met", "least_change_taken_as_resolved": "0.2 eV"}}, "failed": {"barrier for holes": "an error in a change of 0.133 eV, against a bar of 0.06 and 0.125 for predicting no change"}}, "warnings": "An alloy is one small ordered cell, the interfaces are undoped, and the atoms don't vibrate. Whether a layer could be grown, or would relax its strain, separate or take another structure, is untested.", "definitions": "The barrier for electrons is the second layer's conduction edge less the first's, and that for holes is the first's valence edge less the second's. Of the four methods, the last is the result, and the only one that the check against measurements speaks of. The substrate only sets the lattice in the plane. Strain is positive under tension, against a lattice that in an alloy is interpolated linearly between calculated ones.", "barriers_from_the_first_layer_into_the_second_eV": {"r²SCAN": {"electrons": -0.408, "holes": 0.109}, "HSE06": {"electrons": -0.307, "holes": 0.083}, "dielectric-dependent hybrid": {"electrons": -0.435, "holes": -0.175}, "that hybrid with spin–orbit coupling": {"electrons": -0.435, "holes": -0.176}}, "calculated_alignment": "straddling (type I)", "layers": [{"material": "β-Al₁.₂₅In₀.₅Ga₀.₂₅O₃", "is_an_ordered_model_of_an_alloy": true, "strains_along_the_cell_vectors_in_the_plane_percent": [0.0, 0.0], "principal_strains_in_the_plane_percent": [-0.0, 0.0], "strain_along_the_growth_percent": 0.57, "mean_bonds_A": {"In–O": 2.14, "Al–O": 1.974, "Al–O in tetrahedra": 1.784, "Ga–O in tetrahedra": 1.825}, "electronic_permittivity_r2scan": 3.33, "share_of_exact_exchange": 0.301, "orbitals_of_the_edges_r2scan": {"valence": {"O 2p": 0.969, "Al 3p": 0.019}, "conduction": {"O 2s": 0.271, "O 2p": 0.115, "In 5s": 0.273, "In 5p": 0.021, "Al 3s": 0.17, "Al 3p": 0.009, "Ga 4s": 0.14}}, "gap_eV": {"r²SCAN": 3.263, "HSE06": 4.335, "dielectric-dependent hybrid": 5.579, "that hybrid with spin–orbit coupling": 5.581}, "structure_before_relaxing_A": {"symbols": ["O", "O", "O", "O", "O", "O", "O", "O", "O", "O", "O", "O", "In", "Al", "In", "Al", "Al", "Al", "Al", "Ga"], "cell": [[12.339, 0.0, 0.0], [0.0, 3.052, 0.0], [-1.302535, 0.0, 5.647745]], "positions": [[1.892656, 0.0, 0.621252], [8.062156, 1.526, 0.621252], [5.785393, 0.0, 1.45147], [11.954893, 1.526, 1.45147], [9.635145, 0.0, 2.468064], [3.465645, 1.526, 2.468064], [1.40132, 0.0, 3.17968], [7.57082, 1.526, 3.17968], [5.251073, 0.0, 4.196274], [-0.918427, 1.526, 4.196274], [9.143809, 0.0, 5.026493], [2.974309, 1.526, 5.026493], [7.734744, 0.0, 1.773392], [1.565244, 1.526, 1.773392], [3.301721, 0.0, 3.874353], [9.471221, 1.526, 3.874353], [10.96147, 0.0, 1.157788], [4.79197, 1.526, 1.157788], [0.074995, 0.0, 4.489957], [6.244495, 1.526, 4.489957]]}, "structure_after_relaxing_A": {"symbols": ["O", "O", "O", "O", "O", "O", "O", "O", "O", "O", "O", "O", "In", "Al", "In", "Al", "Al", "Al", "Al", "Ga"], "cell": [[12.339, 0.0, 0.0], [0.0, 3.052, 0.0], [-1.257452, 0.0, 5.680108]], "positions": [[1.682344, 0.0, 0.546495], [8.178203, 1.526, 0.579709], [5.603687, 0.0, 1.433982], [11.922593, 1.526, 1.427704], [9.861002, 0.0, 2.579857], [3.318072, 1.526, 2.239357], [1.226405, 0.0, 3.100037], [7.797437, 1.526, 3.419988], [5.401634, 0.0, 4.196953], [-0.82946, 1.526, 4.246765], [9.408895, 0.0, 5.124836], [2.960213, 1.526, 5.162969], [7.758083, 0.0, 1.904318], [1.420105, 1.526, 1.667965], [3.27981, 0.0, 3.797756], [9.679721, 1.526, 3.995256], [11.041863, 0.0, 1.195815], [4.717259, 1.526, 1.137311], [0.037813, 0.0, 4.479862], [6.349803, 1.526, 4.564146]]}}, {"material": "β-Ga₂O₃", "is_an_ordered_model_of_an_alloy": false, "strains_along_the_cell_vectors_in_the_plane_percent": [0.69, 0.43], "principal_strains_in_the_plane_percent": [0.43, 0.69], "strain_along_the_growth_percent": -0.37, "mean_bonds_A": {"Ga–O": 2.003, "Ga–O in tetrahedra": 1.847}, "electronic_permittivity_r2scan": 3.78, "share_of_exact_exchange": 0.264, "orbitals_of_the_edges_r2scan": {"valence": {"O 2p": 0.986, "Ga 4p": 0.006, "Ga 3d": 0.007}, "conduction": {"O 2s": 0.317, "O 2p": 0.009, "Ga 4s": 0.663, "Ga 4p": 0.011}}, "gap_eV": {"r²SCAN": 2.964, "HSE06": 4.111, "dielectric-dependent hybrid": 4.969, "that hybrid with spin–orbit coupling": 4.97}, "structure_before_relaxing_A": {"symbols": ["O", "O", "O", "O", "O", "O", "O", "O", "O", "O", "O", "O", "Ga", "Ga", "Ga", "Ga", "Ga", "Ga", "Ga", "Ga"], "cell": [[12.339, 0.0, 0.0], [0.0, 3.052, 0.0], [-1.381982, 0.0, 5.622187]], "positions": [[1.883917, 0.0, 0.618441], [8.053417, 1.526, 0.618441], [5.764975, 0.0, 1.444902], [11.934475, 1.526, 1.444902], [9.600427, 0.0, 2.456896], [3.430927, 1.526, 2.456896], [1.356591, 0.0, 3.165291], [7.526091, 1.526, 3.165291], [5.192043, 0.0, 4.177285], [-0.977457, 1.526, 4.177285], [9.073101, 0.0, 5.003746], [2.903601, 1.526, 5.003746], [7.709798, 0.0, 1.765367], [1.540298, 1.526, 1.765367], [3.24722, 0.0, 3.85682], [9.41672, 1.526, 3.85682], [10.945184, 0.0, 1.152548], [4.775684, 1.526, 1.152548], [0.011834, 0.0, 4.469638], [6.181334, 1.526, 4.469638]]}, "structure_after_relaxing_A": {"symbols": ["O", "O", "O", "O", "O", "O", "O", "O", "O", "O", "O", "O", "Ga", "Ga", "Ga", "Ga", "Ga", "Ga", "Ga", "Ga"], "cell": [[12.339, 0.0, 0.0], [0.0, 3.052, 0.0], [-1.388222, 0.0, 5.620181]], "positions": [[1.860394, 0.0, 0.61015], [8.029894, 1.526, 0.61015], [5.771242, 0.0, 1.446218], [11.940742, 1.526, 1.446218], [9.590586, 0.0, 2.448057], [3.421086, 1.526, 2.448057], [1.360192, 0.0, 3.172124], [7.529692, 1.526, 3.172124], [5.179535, 0.0, 4.173963], [-0.989965, 1.526, 4.173963], [9.090384, 0.0, 5.010031], [2.920884, 1.526, 5.010031], [7.691974, 0.0, 1.765414], [1.522474, 1.526, 1.765414], [3.258804, 0.0, 3.854767], [9.428304, 1.526, 3.854767], [10.948953, 0.0, 1.162794], [4.779453, 1.526, 1.162794], [0.001824, 0.0, 4.457387], [6.171324, 1.526, 4.457387]]}}], "superlattice": {"thicknesses_A": {"β-Al₁.₂₅In₀.₅Ga₀.₂₅O₃": 14.2, "β-Ga₂O₃": 14.1}, "atoms_held": [1, 4, 7, 10, 13, 16, 19, 21, 23, 25, 26, 28, 31, 34, 37, 39, 41, 44, 46, 48, 51, 53, 54, 56, 58, 60, 63, 66, 69, 72, 75, 78, 80, 82, 85, 88, 91, 93, 95, 98], "structure_before_relaxing_A": {"symbols": ["O", "O", "O", "O", "O", "O", "O", "O", "O", "O", "O", "O", "O", "O", "O", "O", "O", "O", "O", "O", "O", "O", "O", "O", "O", "O", "O", "O", "O", "O", "In", "In", "In", "Al", "Al", "Al", "In", "In", "Al", "Al", "Al", "Al", "Al", "Al", "Al", "Al", "Al", "Al", "Ga", "Ga", "O", "O", "O", "O", "O", "O", "O", "O", "O", "O", "O", "O", "O", "O", "O", "O", "O", "O", "O", "O", "O", "O", "O", "O", "O", "O", "O", "O", "O", "O", "Ga", "Ga", "Ga", "Ga", "Ga", "Ga", "Ga", "Ga", "Ga", "Ga", "Ga", "Ga", "Ga", "Ga", "Ga", "Ga", "Ga", "Ga", "Ga", "Ga"], "cell": [[12.339, 0.0, 0.0], [0.0, 3.052, 0.0], [5.724815, 0.0, 28.250722]], "positions": [[1.682344, 0.0, 0.546495], [12.763892, 0.0, 6.226603], [11.50644, 0.0, 11.906711], [8.178203, 1.526, 0.579709], [6.920751, 1.526, 6.259817], [5.663299, 1.526, 11.939925], [5.603687, 0.0, 1.433982], [4.346235, 0.0, 7.11409], [3.088783, 0.0, 12.794198], [11.922593, 1.526, 1.427704], [10.665141, 1.526, 7.107812], [9.407689, 1.526, 12.78792], [9.861002, 0.0, 2.579857], [8.60355, 0.0, 8.259965], [7.346098, 0.0, 13.940073], [3.318072, 1.526, 2.239357], [2.06062, 1.526, 7.919465], [13.142168, 1.526, 13.599573], [1.226405, 0.0, 3.100037], [12.307953, 0.0, 8.780145], [7.797437, 1.526, 3.419988], [6.539985, 1.526, 9.100096], [5.401634, 0.0, 4.196953], [4.144182, 0.0, 9.877061], [11.50954, 1.526, 4.246765], [10.252088, 1.526, 9.926873], [9.408895, 0.0, 5.124836], [8.151443, 0.0, 10.804944], [2.960213, 1.526, 5.162969], [14.041761, 1.526, 10.843077], [7.758083, 0.0, 1.904318], [6.500631, 0.0, 7.584426], [5.243179, 0.0, 13.264534], [1.420105, 1.526, 1.667965], [12.501653, 1.526, 7.348073], [11.244201, 1.526, 13.028181], [3.27981, 0.0, 3.797756], [2.022358, 0.0, 9.477864], [9.679721, 1.526, 3.995256], [8.422269, 1.526, 9.675364], [11.041863, 0.0, 1.195815], [9.784411, 0.0, 6.875923], [8.526959, 0.0, 12.556031], [4.717259, 1.526, 1.137311], [3.459807, 1.526, 6.817419], [14.541355, 1.526, 12.497527], [12.376813, 0.0, 4.479862], [11.119361, 0.0, 10.15997], [6.349803, 1.526, 4.564146], [5.092351, 1.526, 10.244254], [10.361653, 0.0, 17.62051], [8.973431, 0.0, 23.240692], [4.192153, 1.526, 17.62051], [15.142931, 1.526, 23.240692], [14.272501, 0.0, 18.456578], [12.884279, 0.0, 24.076759], [8.103001, 1.526, 18.456578], [6.714779, 1.526, 24.076759], [5.752845, 0.0, 19.458418], [16.703623, 0.0, 25.078598], [11.922345, 1.526, 19.458418], [10.534123, 1.526, 25.078598], [11.249673, 0.0, 14.562303], [9.861451, 0.0, 20.182484], [8.473229, 0.0, 25.802665], [5.080173, 1.526, 14.562303], [16.030951, 1.526, 20.182484], [14.642729, 1.526, 25.802665], [15.069016, 0.0, 15.564142], [13.680794, 0.0, 21.184323], [12.292572, 0.0, 26.804505], [8.899516, 1.526, 15.564142], [7.511294, 1.526, 21.184323], [6.123072, 1.526, 26.804505], [6.640865, 0.0, 16.40021], [5.252643, 0.0, 22.020392], [16.203421, 0.0, 27.640572], [12.810365, 1.526, 16.40021], [11.422143, 1.526, 22.020392], [10.033921, 1.526, 27.640572], [3.854233, 0.0, 18.775774], [14.805011, 0.0, 24.395956], [10.023733, 1.526, 18.775774], [8.635511, 1.526, 24.395956], [13.148285, 0.0, 15.244946], [11.760063, 0.0, 20.865128], [10.371841, 0.0, 26.485308], [6.978785, 1.526, 15.244946], [5.590563, 1.526, 20.865128], [16.541341, 1.526, 26.485308], [7.111212, 0.0, 18.173154], [5.72299, 0.0, 23.793335], [13.280712, 1.526, 18.173154], [11.89249, 1.526, 23.793335], [9.891305, 0.0, 15.847566], [8.503083, 0.0, 21.467748], [7.114861, 0.0, 27.087928], [3.721805, 1.526, 15.847566], [14.672583, 1.526, 21.467748], [13.284361, 1.526, 27.087928]]}, "structure_after_relaxing_A": {"symbols": ["O", "O", "O", "O", "O", "O", "O", "O", "O", "O", "O", "O", "O", "O", "O", "O", "O", "O", "O", "O", "O", "O", "O", "O", "O", "O", "O", "O", "O", "O", "In", "In", "In", "Al", "Al", "Al", "In", "In", "Al", "Al", "Al", "Al", "Al", "Al", "Al", "Al", "Al", "Al", "Ga", "Ga", "O", "O", "O", "O", "O", "O", "O", "O", "O", "O", "O", "O", "O", "O", "O", "O", "O", "O", "O", "O", "O", "O", "O", "O", "O", "O", "O", "O", "O", "O", "Ga", "Ga", "Ga", "Ga", "Ga", "Ga", "Ga", "Ga", "Ga", "Ga", "Ga", "Ga", "Ga", "Ga", "Ga", "Ga", "Ga", "Ga", "Ga", "Ga"], "cell": [[12.339, 0.0, 0.0], [0.0, 3.052, 0.0], [5.724815, 0.0, 28.250722]], "positions": [[1.730425, 0.0, 0.646354], [12.763892, 0.0, 6.226603], [11.5438, 0.0, 11.913537], [8.110797, 1.526, 0.484952], [6.920751, 1.526, 6.259817], [5.654452, 1.526, 11.924818], [5.571276, 0.0, 1.424738], [4.346235, 0.0, 7.11409], [3.034908, 0.0, 12.748826], [11.93471, 1.526, 1.421831], [10.665141, 1.526, 7.107812], [9.443766, 1.526, 12.828897], [9.844632, 0.0, 2.569652], [8.60355, 0.0, 8.259965], [7.282128, 0.0, 13.852933], [3.330932, 1.526, 2.245721], [2.06062, 1.526, 7.919465], [13.165484, 1.526, 13.717711], [1.234432, 0.0, 3.1226], [12.307953, 0.0, 8.780145], [7.781772, 1.526, 3.38305], [6.539985, 1.526, 9.100096], [5.404921, 0.0, 4.213139], [4.144182, 0.0, 9.877061], [11.504463, 1.526, 4.232343], [10.252088, 1.526, 9.926873], [9.408895, 0.0, 5.124836], [8.169902, 0.0, 10.807747], [2.960213, 1.526, 5.162969], [13.995263, 1.526, 10.844484], [7.744648, 0.0, 1.832359], [6.500631, 0.0, 7.584426], [5.145027, 0.0, 13.217806], [1.428841, 1.526, 1.738836], [12.501653, 1.526, 7.348073], [11.312486, 1.526, 13.047961], [3.309369, 0.0, 3.800834], [2.022358, 0.0, 9.477864], [9.658923, 1.526, 3.985902], [8.422269, 1.526, 9.675364], [11.040811, 0.0, 1.217288], [9.784411, 0.0, 6.875923], [8.551445, 0.0, 12.547722], [4.706628, 1.526, 1.092515], [3.459807, 1.526, 6.817419], [14.483824, 1.526, 12.513237], [12.376813, 0.0, 4.479862], [11.129285, 0.0, 10.162825], [6.349803, 1.526, 4.564146], [5.087953, 1.526, 10.234738], [10.394483, 0.0, 17.625656], [8.973431, 0.0, 23.240692], [4.166207, 1.526, 17.626323], [15.142931, 1.526, 23.240692], [14.272501, 0.0, 18.456578], [12.892984, 0.0, 24.085839], [8.103001, 1.526, 18.456578], [6.718475, 1.526, 24.055553], [5.752845, 0.0, 19.458418], [16.709696, 0.0, 25.098039], [11.922345, 1.526, 19.458418], [10.524016, 1.526, 25.068591], [11.195427, 0.0, 14.452491], [9.861451, 0.0, 20.182484], [8.463241, 0.0, 25.807522], [5.065826, 1.526, 14.719146], [16.030951, 1.526, 20.182484], [14.666672, 1.526, 25.810054], [14.998505, 0.0, 15.509109], [13.680794, 0.0, 21.184323], [12.257906, 0.0, 26.783564], [8.960934, 1.526, 15.609567], [7.511294, 1.526, 21.184323], [6.134418, 1.526, 26.768613], [6.6994, 0.0, 16.399865], [5.252643, 0.0, 22.020392], [16.293805, 0.0, 27.744245], [12.782579, 1.526, 16.352398], [11.422143, 1.526, 22.020392], [10.027514, 1.526, 27.641707], [3.854233, 0.0, 18.775774], [14.836418, 0.0, 24.399368], [10.023733, 1.526, 18.775774], [8.626419, 1.526, 24.391758], [13.056082, 0.0, 15.15523], [11.760063, 0.0, 20.865128], [10.342614, 0.0, 26.47212], [7.074288, 1.526, 15.260333], [5.590563, 1.526, 20.865128], [16.547885, 1.526, 26.557497], [7.119286, 0.0, 18.1774], [5.72299, 0.0, 23.793335], [13.262651, 1.526, 18.145886], [11.89249, 1.526, 23.793335], [9.942701, 0.0, 15.842923], [8.503083, 0.0, 21.467748], [7.099609, 0.0, 27.09891], [3.623453, 1.526, 15.892257], [14.672583, 1.526, 21.467748], [13.256071, 1.526, 27.014264]]}}, "run_times": ["r²SCAN relaxation of a strained layer in the DFT code, 2 runs (20 atoms): 14 to 30 s each on 16 vCPUs (AMD EPYC).", "r²SCAN bands and permittivity of a strained layer in the DFT code, 2 runs (20 atoms): 139 to 163 s each on 16 vCPUs (Intel Xeon).", "r²SCAN, HSE06, dielectric-dependent hybrid and spin–orbit levels of a strained layer in the DFT code, 2 runs (20 atoms): 55 to 152 s each on 16 vCPUs (AMD EPYC, Intel Xeon).", "r²SCAN relaxation of the superlattice (100 atoms): 299 s on 16 vCPUs (Intel Xeon)."]}